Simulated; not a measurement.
{"formula": "BAs", "space_group": "F-43m", "property": "the elastic constants, and the bulk, shear and Young's moduli", "method": {"name": "small strains, starting from the crystal as relaxed in vdW-DF2", "program": "VASP 6.6.1", "run_in": "vdW-DF2", "as_run": ["VASP strained the relaxed crystal, in vdW-DF2."], "in_general": "The cell is strained slightly along each independent direction, its atoms are relaxed, and the elastic constants are read from the stresses, in the ground state's own method and magnetic order. The moduli are Hill's means for a dense polycrystal at 0 K. They say how a perfect crystal gives at first, and nothing of when it yields or breaks. Our DFT code, VASP or ABINIT gives the forces and stresses, and our own scripts fit the constants to them. Outside our DFT code they also relax the atoms, and they correct VASP's stress for its cutoff."}, "notes": ["VASP strained the relaxed crystal, in vdW-DF2."], "structure": {"cell": {"a": 4.905}, "sites": [["B", "4a", 0, 0, 0], ["As", "4c", 0.25, 0.25, 0.25]], "relaxed_in": "vdW-DF2", "starting_structure": "a measured one from the Crystallography Open Database"}, "values": {"bulk_modulus_in_GPa": 111, "shear_modulus_in_GPa": 114, "Young's_modulus_in_GPa": 254}, "notes_on_the_results": {"notes": ["Elastic constants in GPa (atoms relaxed under strains of about 1%): C₁₁ = 239, C₁₂ = 46.6, C₄₄ = 128.", "A polycrystal, by Hill's mean: bulk modulus 111 GPa, shear modulus 114 GPa, Young's modulus 254 GPa, Poisson's ratio 0.12."]}, "run_times": {"this_calculation": ["The learned potential PET-OMat, finite-difference Hessian to precondition DFT's relaxation, 2 runs (2 atoms): 7 to 8 s each on 4 vCPUs (AMD EPYC).", "VASP, vdW-DF2 relaxation in a fixed cell for the elastic constants, 2 runs (2 atoms, 9×9×9 k-mesh, 2 steps): 25 to 37 s each on 16 vCPUs.", "Together these used 18 vCPU-minutes."]}}